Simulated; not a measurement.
{"formula": "Rb2TlCl3", "space_group": "Immm", "property": "band gap under pressure", "method": {"name": "r²SCAN+rVV10, from cells of slightly less and more volume with the shape and atoms relaxed, at 0 K", "program": "dft", "known_error": "In our tests of r²SCAN on nine mostly stiff crystals without moments, the gap's dE/d ln V was on average 1.0 eV from the measured one and its dE/dP 7 meV per GPa, though a soft crystal's error per GPa can be many times that."}, "notes": ["The slopes leave out spin–orbit coupling, which can change them.", "The remaining notes are on the crystal's structure and ground state.", "Without spin–orbit coupling, the gap in r²SCAN+rVV10 of a halide of Tl or Pb is typically about 10% too narrow.", "With spin–orbit coupling a gap in r²SCAN+rVV10 is usually too narrow, so it needn't be nearer the real one than the gap without."], "caution": "Some of these results are doubtful; see the notes after them.", "structure": {"cell": {"a": 4.584, "b": 6.475, "c": 13.748}, "sites": [["Rb", "4i", 0, 0, 0.3336], ["Tl", "2a", 0, 0, 0], ["Cl", "2d", 0.5, 0, 0.5], ["Cl", "4j", 0.5, 0, 0.1638]], "relaxed_in": "r²SCAN+rVV10", "starting_structure": "a calculated one from the Open Quantum Materials Database"}, "values": {"gap_slope_with_pressure_meV_per_GPa": -43.4, "gap_slope_with_log_volume_eV": 0.89, "least_direct_gap_slope_with_log_volume_eV": 0.76, "hydrostatic_bulk_modulus_GPa": 20.6}, "ground_state": {"method": "r²SCAN+rVV10", "program": "dft", "energy_above_hull_meV_per_atom": 16, "band_gap_eV": 4.33, "band_gap_with_spin_orbit_eV": 3.86, "magnetic_order": "none"}, "notes_on_the_results": {"notes": ["With 2% less and more volume (steps of 0.02 in ln V), and the shape and atoms relaxed, the pressure changes by +0.43 and −0.39 GPa, which is a bulk modulus of 20.6 GPa. Each 1% of volume changes a by 0.33%, b by 0.34% and c by 0.33%.", "The r²SCAN+rVV10 gap changes by −19 meV when squeezed and by +17 meV when stretched, so dE/d ln V is 0.89 eV and dE/dP is −43.4 meV per GPa.", "The least direct gap changes by −16 meV when squeezed and by +14 meV when stretched, so its dE/d ln V is 0.76 eV and its dE/dP is −37.0 meV per GPa.", "A slope of under 1 eV in the volume is within the method's error, so even its sign is unsure."]}, "run_times": {"this_property": ["r²SCAN+rVV10 relaxation in a fixed cell, 6 runs (6 atoms, 192 k-points): from 3 s (1 step) to 8 s (2 steps) on 16 vCPUs, summing to 38 s.", "r²SCAN+rVV10 single point with band energies, 3 runs (6 atoms, 48 k-points, bands at 47 k-points): 10 to 13 s each on 4 vCPUs (Intel Xeon), summing to 36 s.", "Together these used 13 vCPU-minutes."]}}